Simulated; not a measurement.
{"formula": "AgH2I3", "space_group": "P-1", "property": "orbital make-up of the electronic states", "method": {"name": "r²SCAN+rVV10, with Löwdin's projections of the states", "program": "our DFT code", "known_error": "In our tests on 61 crystals, our DFT code and VASP agreed within 0.05 eV on a centre and 1 point on a share nine times in ten, but another choice of orbitals often changes a share by 10 to 60% of itself, and typically moves a centre by 0.1 eV, or by 0.3 for an early metal's d and 0.7 for a metal's p."}, "notes": ["Our DFT code projects the states on free atoms' orbitals, made orthogonal by Löwdin's method, and our own script averages over energy, so counts and shares are approximate.", "A shell's centre is the mean energy of the middle 80% of its filled states, over all its element's atoms, and its marks are the means around their 10% and 90% points. Its count includes its share of the bonds, so a formally empty shell has one too.", "Energies are from the valence-band top, and states are counted down to −12 eV, or −17 for I 5p. A shell may have gaps between its marks, so its centre is a mean and needn't be a level. Weight in a distant band can pull a mark far out, and the centre too.", "The shares of the highest filled and the lowest empty state are means over any states that are degenerate with them. Those within 0.3 eV can differ, since a flatter band nearby can outweigh that state.", "These states are calculated without spin–orbit coupling, which would split I 5p.", "The remaining notes are on the crystal's structure and ground state.", "r²SCAN+rVV10 puts Cu's and Ag's filled d levels too high, so such a compound's gap is typically 1 to 2 eV too narrow, and can close.", "With spin–orbit coupling a gap in r²SCAN+rVV10 is usually too narrow, so it needn't be nearer the real one than the gap without."], "caution": "Some of these results are doubtful; see the notes after them.", "values": {"filled_shells": {"Ag 4d": {"electrons_per_atom": 9.9, "centre_eV": -2.79, "lower_mark_eV": -3.6, "upper_mark_eV": -1.0}, "H 1s": {"electrons_per_atom": 0.7, "centre_eV": -5.04, "lower_mark_eV": -5.3, "upper_mark_eV": -3.7}, "I 5p": {"electrons_per_atom": 5.2, "centre_eV": -1.91, "lower_mark_eV": -4.8, "upper_mark_eV": -0.4}}, "shares_within_0.3_eV_of_the_valence_band_top_percent": {"I 5p": 80, "Ag 4d": 19, "the rest": 1}, "shares_within_0.3_eV_of_the_conduction_band_bottom_percent": {"I 5p": 29, "H 1s": 21, "Ag 4d": 1, "the rest": 49}, "shares_of_the_highest_filled_state_percent": {"I 5p": 83, "Ag 4d": 16, "the rest": 1}, "shares_of_the_lowest_empty_state_percent": {"I 5p": 19, "H 1s": 13, "Ag 4d": 1, "the rest": 67}}, "structure": {"cell": {"a": 7.323, "b": 7.366, "c": 7.442, "alpha": 63.8, "beta": 77.1, "gamma": 74.38}, "sites": [["Ag", "2i", 0.1203, 0.1109, 0.022], ["H", "2i", 0.2445, 0.3222, 0.5255], ["H", "2i", 0.4811, 0.1586, 0.204], ["I", "2i", 0.2409, 0.4448, 0.6664], ["I", "2i", 0.2822, 0.7284, 0.9905], ["I", "2i", 0.2693, 0.0763, 0.3566]], "relaxed_in": "r²SCAN+rVV10", "starting_structure": "a calculated one from the Alexandria database"}, "ground_state": {"method": "r²SCAN+rVV10", "program": "our DFT code", "energy_above_hull_meV_per_atom": 34, "magnetic_order": "none"}, "notes_on_the_results": {"notes": ["The rest of the states lies in shells that aren't named, such as most elements' outer s, or in no orbital, as between the atoms. At the conduction-band bottom it is so large that the named shells are a poor description. Most metals' empty p shells aren't projected on, so their neighbours' counts and shares take in part of that weight."]}, "run_times": {"this_property": ["Our DFT code, r²SCAN+rVV10 single point with density of states (12 atoms, 4×4×4 k-mesh, 648-point k-mesh for the density of states): 57 s on 16 vCPUs (Intel Xeon)."]}}